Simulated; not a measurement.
{"formula": "MgVN2", "space_group": "P2/c", "property": "magnetic ground state among collinear orders", "method": {"name": "r²SCAN", "program": "dft", "known_error": "On insulators without a U in our tests, it told rightly whether a magnet has a net moment or is an antiferromagnet in 124 of 135, missed measured ordered moments by 0.4 μB on average, and gave an order to 9 of 22 that really have none. Its competing phases and elements may have used any of our builds. Put on one zero, their energies agreed within 0.13 meV per atom in nine of ten, but about one magnetic run in fifty ended in another state."}, "notes": ["The moments are spins alone, and a site's is that within a sphere whose radius is about 0.4 of its atom's shortest bond."], "caution": "Some of these results are doubtful; see the notes after them.", "values": {"magnetic_order": "antiferromagnetic", "kind_of_order_is_decided_in_this_method": true, "net_moment_μB_per_formula_unit": 0.0, "site_moments_μB": {"V": [0.71, -0.71], "N": [0.04, -0.04]}, "list_of_orders": [{"order": "spins opposed in none of the V–V pairs at 2.93 Å and all at 5.25 Å", "energy_meV_per_magnetic_atom": -7.3}, {"order": "spins opposed in none of the V–V pairs at 2.93 Å and half at 5.25 Å", "energy_meV_per_magnetic_atom": -3.3}, {"order": "parallel spins", "energy_meV_per_magnetic_atom": 0}, {"order": "spins opposed in 1/3 of the V–V pairs at 2.93 Å and 1/6 at 5.25 Å", "energy_meV_per_magnetic_atom": 45}, {"order": "the ground state's order (spins opposed in 2/3 of the V–V pairs at 2.93 Å and 1/3 at 5.25 Å)", "energy_meV_per_magnetic_atom": 77}]}, "structure": {"cell": {"a": 5.277, "b": 2.952, "c": 5.102, "beta": 109.02}, "sites": [["Mg", "2e", 0, 0.2342, 0.25], ["V", "2f", 0.5, 0.6773, 0.25], ["N", "4g", 0.2683, 0.2615, 0.0075]], "relaxed_in": "r²SCAN", "starting_structure": "a calculated one from the Alexandria database"}, "ground_state": {"method": "r²SCAN", "program": "dft", "energy_above_hull_meV_per_atom": 28}, "notes_on_the_results": {"notes": ["By their coarse meshes of k-points, the list's energies can be several meV off.", "The crystal's relaxation began in space group R-3m with 4 atoms in the primitive cell, and didn't keep that symmetry.", "Spins are parallel out to 2.76 Å, and opposed in all of the V–V pairs at 2.95 Å and in all at 3.18 Å. The spins form (010) layers 1.1 to 1.9 Å apart, two up and two down.", "This is the lowest state found from ten collinear starts. The list's distances and energies, per V, are from rougher runs with fewer k-points, on the structure to which parallel spins first relaxed. With the two compared states relaxed and with the full k-points, this state lies 24 meV per V below parallel spins. The order that is lowest in the list ends 23 meV per V above this one. It seems to lack the change of structure that this one has. So that difference may be no coupling of the spins, and the pattern of the opposed spins is in doubt. The list leaves out further states, from +46 up.", "This order ends lower than in the list, after a relaxation that shifts atoms by up to 0.21 Å.", "Parallel spins gain 7.0 meV per V by a distortion that changes the crystal's symmetry, to which an opposed order led, and the comparison allows for that.", "Calculated moments can open a gap as narrow as this crystal's in one that is really a metal, as r²SCAN's do in TaSe₂, though a real gap may also be wider."]}}